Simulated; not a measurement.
{"property": "capture of carriers at a defect's level", "host": "silicon", "formula": "Si", "space_group": "Fd-3m", "defect": "Sn on a site of Si next to an interstitial N", "symbol": "Sn_Si–N_i", "level": "(0/-1)", "series": ["Capture at the levels of Sn_Si–N_i in silicon", "Capture at the (0/-1) level of Sn_Si in silicon, alone and with a neighbouring defect", "Capture at the (0/-1) level of N_i in silicon, alone and with a neighbouring defect"], "method": "Every value is calculated by DFT, and not measured, in our plane-wave PAW DFT code. Each is under its method's name: the screened hybrid HSE06; DD-r²SCAN, which is r²SCAN with a share of 1/ε∞ = 0.089 of unscreened exact exchange; the middle-range hybrid HISS; or plain r²SCAN, whose gap is too narrow. The cell has 216 sites, on r²SCAN's lattice, with a shifted 2×2×2 k-mesh and smooth cutoffs centred on 480 eV (HSE06 and HISS) and 510 eV (DD-r²SCAN and r²SCAN). Each charge's start came from a search of many sites, shapes and spins in r²SCAN and HSE06, on an earlier build. HSE06 relaxed those starts. To find two states that a downhill path joins, one charge's structure is then given the other charge and relaxed. Each method relaxed both states at those spins, and followed each along the line through the minima, with closed shells kept unpolarised. Lower electronic states were searched for at both minima's structures, and not at the other points. The points take a looser SCF tolerance than the default, which moved a test's energy by under 0.2 meV. Where the carrier leaves its orbital on the defect, the difference of the two curves is extended as a straight line. Levels have Kumagai and Oba's correction (Phys. Rev. B 89, 195205), and count from that method's own band edges. Cross-sections follow Alkauskas, Yan and Van de Walle (Phys. Rev. B 90, 075202), on each method's anharmonic curves. All take HSE06's electron–phonon coupling with the bands within 26 meV of the edge, uncorrected for the cell's charge, and a point charge's Sommerfeld factor at HSE06's harmonic mean mass. That analysis is by our own code. There is no spin–orbit coupling, dispersion term, vibrational entropy or narrowing of the gap by vibrations.", "lab_check": {"result": "This kind missed most of the marks that were set before it was compared with measurements. Only its levels passed. The figures are HSE06's, mostly for Si, Ge and GaN, and no gate oxide or silicon nitride was checked.", "levels": "Passed in HSE06 and DD-r²SCAN, and missed in the other two. 55 of 57 were found, and missed by 0.13 eV on average (10% of the gap), and by up to 0.67. DD-r²SCAN's missed by 0.13, HISS's by 0.18 and r²SCAN's by 0.28. Differences within a host missed by 0.14 eV, which is 90% of their mean size, though those over 0.2 eV had the right sign in 93% of pairs. The only three in oxides (Ga₂O₃ and ZnO) were all about 0.4 eV too shallow (34 to 71% of their depth). HSE06's gaps of GaN and AlN are 8% too narrow, and the other hybrids' 5 to 16% too wide. Oxides' gaps may be further off.", "relaxation_energies": "Missed. 20 were too large by 0.17 eV on average (53% of the measured mean), as an offset and not a factor, and the other hybrids' were larger still. In GaN about 0.07 eV of that comes from how the measured ones are defined. Changes within a host were good to 28%, and those over 0.1 eV had the right sign in 96% of pairs. Ten phonon energies were 37% too low, largely as they leave out the ions beyond the cell.", "light": "Missed. All 16 energies were too low, by 0.45 eV on average (17%; DD-r²SCAN's missed by 12% and HISS's by 11%) and by up to 1.3 in ZnO, though changes over 0.2 eV within a host all had the right sign. Ten widths in GaN were within 11% on average, but their order was unreliable.", "cross_sections": "Missed badly. 30 of 44 got a value. The 16 that release under three times their relaxation energy were off by a median factor of 10, and by up to 10⁵. The other 14 were off by a median factor of about 6,000, and by up to 10¹⁰ or more, nearly all too low, as were all 7 at attractive centres.", "barriers": "Missed. The cross-sections' own had a value for only 11, which missed by 0.02 eV on average, or as much as their size. Of the 16 classical barriers on the curves, 8 were under 0.1 eV, and the rest were 0.12 to 2.3 eV. So a high barrier or a small cross-section here doesn't show that the real capture is slow."}, "known_error": "A random sample, of 69 levels of 25 defects, was repeated in HSE06 in a cell about twice as large, at one k-point. In gaps over 2 eV the levels moved by 0.3% of the gap on average, the relaxation energies by 1.5% of their mean and the barriers by 5% of theirs. In narrower gaps those were 1.3%, 7% and 27%, the last mostly in a few cases. Cross-sections typically moved under twofold, but at worst by over 10⁵ (in Ge). By the later, fuller set of those repeats, about one in nine distances between the minima, and one in seven Huang–Rhys factors, moved by 10% or more. Searching 26 crossings in all coordinates changed their barriers by about 20% of their mean, and lowered 5 by over 0.1 eV. In a small cell, VASP's HSE06 repeated 172 sums of the two relaxation energies to 0.3% of their mean in the wider gaps, and to 0.5% in the narrower. In one more it ended in another electronic state, and was 55% higher. A barrier that rests on an extended curve is rough. Searching 61 defects again, with three times the random moves, found a lower state at 7 of their 183 stable charges (4%).", "definitions": "Q is the mass-weighted distance along the straight line from the higher charge's minimum (x = 0) to the lower's (x = 1). A charge's relaxation energy is its energy at the other's structure above its own minimum. Its phonon energy is from the cell's curvature along Q about that minimum, and its Huang–Rhys factor counts the phonons in its relaxation. A barrier on the curves is the least classical energy at which the two states meet, with the carrier at its band's edge. Tunnelling or a crossing off the line can make a real activation energy far lower, and a repulsive centre's field adds to it. Marcus's is (released − λ)²/4λ, for the mean relaxation energy λ, where the two are within twofold. A capture is inverted if it releases more than the final charge's relaxation energy. Light's energies are vertical ones, between the level and that band's edge. They're given where they lie in the gap and both charges keep the carrier on the defect, and don't show that it glows. A width is at half height, for a Gaussian. It takes one vibration along the line for all those in the cell, and so is narrower than they would give wherever soft and stiff ones both take part. A cross-section is for direct capture by many phonons alone, into one final structure, and is the coefficient over √(3kT/m), with the density-of-states mass. It leaves out capture through excited or hydrogen-like states, other vibrations, Auger capture and light, so a real one can be far larger. The carrier is taken to be in its band, though many oxides trap holes by themselves. A host's atom between the sites, with an empty site beside it, has sometimes just swung aside by about 1 Å, with its bonds whole. A small v is a vacancy.", "notes_with_values_in_HSE06_unless_they_name_another_method": ["Some of these results are doubtful; see the notes after them."], "band_gap_eV": {"HSE06": 1.14, "DD-r²SCAN": 1.15, "HISS": 1.42, "r²SCAN": 0.77}, "level_above_valence_band_eV": {"HSE06": 1.02, "DD-r²SCAN": 1.03, "HISS": 1.35, "r²SCAN": 0.77}, "distance_between_the_minima_u½Å": {"HSE06": 2.5, "DD-r²SCAN": 2.44, "HISS": 2.47, "r²SCAN": 2.26}, "longest_move_of_an_atom_Å": {"HSE06": 0.32, "DD-r²SCAN": 0.31, "HISS": 0.33, "r²SCAN": 0.3}, "states": [{"charge": 0, "net_spin_μB": 1, "structure_in_HSE06": "One N lies between the sites, with 3 Si at 1.72 to 1.76 Å. One Sn lies on a 4-fold site of Si, with 4 Si at 2.55 to 2.61 Å. Those two atoms are 3.81 Å apart.", "relaxation_energy_eV": {"HSE06": 0.24, "DD-r²SCAN": 0.23, "HISS": 0.28, "r²SCAN": 0.19}, "phonon_energy_meV": {"HSE06": 18, "DD-r²SCAN": 19, "HISS": 20, "r²SCAN": 18}, "Huang_Rhys_factor": {"HSE06": 13.0, "DD-r²SCAN": 12.0, "HISS": 14.0, "r²SCAN": 10.0}}, {"charge": -1, "net_spin_μB": 0, "structure_in_HSE06": "One N lies between the sites, with 3 Si at 1.74 to 1.76 Å. One Sn lies 0.30 Å from a 4-fold site of Si, with 4 Si at 2.55 to 2.61 Å. Those two atoms are 3.85 Å apart. Of the host's other atoms, these have drawn apart: Si–Si from 2.36 to 3.10 Å.", "relaxation_energy_eV": {"HSE06": 0.19, "DD-r²SCAN": 0.17, "HISS": 0.2, "r²SCAN": 0.14}, "phonon_energy_meV": {"HSE06": 20, "DD-r²SCAN": 19, "HISS": 20, "r²SCAN": 18}, "Huang_Rhys_factor": {"HSE06": 9.6, "DD-r²SCAN": 9.2, "HISS": 10.0, "r²SCAN": 7.8}}], "electron_capture": {"reaction": "Sn_Si–N_i(0) + e⁻ → Sn_Si–N_i(-1)", "centre": "neutral", "energy_released_eV": {"HSE06": 0.12, "DD-r²SCAN": 0.12, "HISS": 0.07, "r²SCAN": 0.0}, "barrier_on_the_curves_eV": {"HSE06": 0.01, "DD-r²SCAN": 0.01, "HISS": 0.03, "r²SCAN": 0.04}, "Marcus's_barrier_eV": {"HSE06": 0.01, "DD-r²SCAN": 0.01, "HISS": 0.03, "r²SCAN": 0.04}, "absorbed_light_that_frees_the_carrier_eV": {"HSE06": 0.35, "DD-r²SCAN": 0.35, "HISS": 0.35, "r²SCAN": 0.19}, "direct_multiphonon_cross_section_at_300_K_cm²": {"HSE06": 2.8e-14, "DD-r²SCAN": 3.5e-14, "HISS": 7.7e-15, "r²SCAN": 3.1e-15}, "its_range_among_the_hybrids_in_decades": 0.7, "in_HSE06": {"coupling_eV_per_u½Å": 0.033, "coupling_taken_at": "Sn_Si–N_i(-1)", "Sommerfeld_factor_at_300_K": 1.0, "coefficient_at_300_K_cm³_per_s": 5.7e-07, "cross_section_cm²": {"150 K": 4e-14, "450 K": 2.1e-14}, "its_activation_energy_near_300_K_eV": -0.02}}, "hole_capture": {"reaction": "Sn_Si–N_i(-1) + h⁺ → Sn_Si–N_i(0)", "centre": "attractive", "energy_released_eV": {"HSE06": 1.02, "DD-r²SCAN": 1.03, "HISS": 1.35, "r²SCAN": 0.77}, "barrier_on_the_curves_eV": {"HSE06": "not found, as too few points count", "DD-r²SCAN": "not found, as too few points count", "HISS": "not found, as too few points count", "r²SCAN": "not found, as too few points count"}, "Marcus's_barrier_eV": {"HSE06": 0.77, "DD-r²SCAN": 0.86, "HISS": 1.28, "r²SCAN": 0.57}, "emitted_light_eV": {"HSE06": 0.79, "DD-r²SCAN": 0.8, "HISS": 1.07, "r²SCAN": 0.58}, "its_width_at_0_K_eV": {"HSE06": 0.14, "DD-r²SCAN": 0.14, "HISS": 0.17, "r²SCAN": 0.13}, "no_cross_section": "The curves give none."}, "agreement_between_methods": {"the_level_lies": {"in the gap's upper half": "HSE06, DD-r²SCAN, HISS and r²SCAN"}, "the_electron's_capture_is": {"not inverted": "HSE06, DD-r²SCAN, HISS and r²SCAN"}, "the_hole's_capture_is": {"inverted": "HSE06, DD-r²SCAN, HISS and r²SCAN"}, "range_of_λ_among_the_hybrids_as_percent_of_its_mean": 18}, "atoms_in_HSE06": {"orbital_that_takes_the_carrier": "By Löwdin's projections at x = 0.5 and one k-point, which can make like atoms differ, it has 39% on Si1 (mostly p) and 9% on Si10 (mostly p), and 11% on the half of the atoms that is furthest from the defect.", "bonds_and_near_distances_that_change_most_Å_from_0_to_-1": ["Si10–Si9 2.436 → 2.582", "Si1–Si3 2.715 → 2.648", "Si9–Si3 2.435 → 2.384", "Si1–N1 1.721 → 1.760", "Si1–Si8 2.289 → 2.310", "Si1–Si7 2.289 → 2.310"], "columns": "atom | place at x = 0, in Å from the defect's middle | move to x = 1, in Å | moments at x = 0 and 1, in μB", "nearest_atoms": ["Sn1 | 1.30 -1.30 0.52 | -0.01 0.01 0.00 | 0.01 0.00", "N1 | -1.30 1.30 -0.52 | -0.04 0.04 0.02 | 0.03 0.00", "Si1 | -1.45 1.45 1.19 | -0.23 0.23 0.01 | 0.37 0.00", "Si2 | -0.14 0.14 -1.12 | -0.04 0.04 0.06 | 0.02 0.00", "Si3 | -2.47 2.47 -1.11 | 0.00 0.00 -0.09 | 0.04 0.00", "Si4 | 0.02 -2.93 2.00 | 0.01 0.00 0.00 | 0.00 0.00", "Si5 | 2.93 -0.02 2.00 | 0.00 -0.01 0.00 | 0.00 0.00", "Si6 | 2.85 -2.85 -0.88 | -0.01 0.01 0.01 | 0.00 0.00", "Si7 | -2.67 -0.25 2.12 | 0.04 0.03 -0.01 | 0.04 0.00", "Si8 | 0.25 2.67 2.12 | -0.03 -0.04 -0.01 | 0.04 0.00", "Si9 | -3.76 3.76 0.51 | 0.16 -0.16 0.07 | 0.05 0.00", "Si10 | -5.21 5.21 -0.79 | 0.05 -0.05 0.06 | 0.04 0.00"]}, "curves_in_HSE06": {"columns": "x | Q in u½Å | the cell's energy in eV above its own minimum, of Sn_Si–N_i(0) | of Sn_Si–N_i(-1). Brackets mark a point that the curve leaves out, as one charge's electrons are changing their state there or before it, and a dash one that wasn't obtained.", "points": ["-2.84 | -7.09 | 2.642 | –", "-2.25 | -5.63 | 1.487 | –", "-1.53 | -3.82 | 0.615 | (0.958)", "-0.75 | -1.88 | 0.146 | 0.482", "0.00 | 0.00 | 0.000 | 0.190", "0.25 | 0.62 | 0.016 | 0.118", "0.50 | 1.25 | 0.061 | 0.059", "0.75 | 1.87 | 0.134 | 0.017", "1.00 | 2.50 | 0.236 | 0.000", "1.75 | 4.36 | 0.829 | 0.309", "1.98 | 4.94 | 1.223 | 0.649", "2.28 | 5.71 | 2.111 | 1.487", "2.53 | 6.33 | (3.351) | 2.700"]}, "host_crystal": {"primitive_cell_Å": ["0.0000 2.7221 -2.7221", "-2.7221 -2.7221 0.0000", "0.0000 2.7221 2.7221"], "supercell_matrix": [[-3, -6, -3], [-3, 0, 3], [-3, 0, -3]], "nearest_image_Å": 16.3, "means_over_directions_in_HSE06": {"optical_permittivity": 11.22, "static_permittivity": 11.2}, "masses_of_one_band_and_valley_in_HSE06": {"electron": {"density_of_states": 0.32, "harmonic_mean": 0.26}, "hole": {"density_of_states": 0.57, "harmonic_mean": 0.22}}}, "notes_on_the_results": {"notes_with_values_in_HSE06_unless_they_name_another_method": ["This Sn_Si–N_i(0) lies 0.03 eV above the lowest that was found at that charge. The level between the two charges' lowest states is at 1.05 eV from the valence band's edge."]}, "run_times": ["HSE06 relaxation and search for lower electronic states in our DFT code, 3 runs (217 atoms): 47 to 62 s each on one H100.", "HSE06 in our DFT code: both charges' relaxations, the points of both curves, and the searches for lower electronic states (217 atoms): 548 s on one H100.", "HSE06 relaxation of the perfect supercell, and band edges in the primitive cell, in our DFT code (216 atoms): 28 s on one H200.", "HSE06 electron–phonon couplings with the band edges in our DFT code (217 atoms): 540 s on one H100.", "DD-r²SCAN in our DFT code: both charges' relaxations, the points of both curves, and the searches for lower electronic states (217 atoms): 723 s on one H100.", "DD-r²SCAN relaxation of the perfect supercell, and band edges in the primitive cell, in our DFT code (216 atoms): 21 s on one H200.", "HISS in our DFT code: both charges' relaxations, the points of both curves, and the searches for lower electronic states (217 atoms): 584 s on one H100.", "HISS relaxation of the perfect supercell, and band edges in the primitive cell, in our DFT code (216 atoms): 29 s on one H200.", "r²SCAN in our DFT code: both charges' relaxations, the points of both curves, and the searches for lower electronic states (217 atoms): 4,542 s on 32 vCPUs (AMD EPYC 9755).", "r²SCAN relaxation of the perfect supercell, and band edges in the primitive cell, in our DFT code (216 atoms): 48 s on 32 vCPUs (AMD EPYC)."]}